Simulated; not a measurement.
{"formula": "Sb2Se3", "space_group": "Pnma", "property": "a dopant's or impurity's charge states, levels and formation energy", "of": {"defect": "K on Sb's site", "site": ["Sb", "4c", 0.0304, 0.25, 0.171]}, "series": ["Guests on Sb's site in Sb2Se3 (Pnma)", "K on Sb's site in different crystals"], "results": {"r²SCAN+rVV10": {"method": {"name": "r²SCAN+rVV10 supercell at one k-point, searched from several starting structures in PBEsol, corrected for its size, and set against HSE06's band edges, with the energies of the states that are stable or nearly so from a larger supercell of 120 atoms at four k-points", "program": "VASP 6.6.1 for the supercells and the alignment of the band edges, and our DFT code for the host's permittivities, gap in HSE06 and competing phases, with our own scripts for the search, the relaxations and the size correction", "known_error": "As it's run here, against 16 measured levels of s and p elements on a site (12 in Si or Ge), this method was 0.09 eV off on average, or 7% of the gap (34% at worst), where guessing mid-gap is 31% off. That passed our mark. It gave no value for 2 more. The tests of the method as it's run here weren't blind: the calculation, and our rules for which values count, were refined after results on those cases had been seen, though nothing was fitted to them. Formation energies were checked only for 8 interstitial 3d metals in Si, and were 0.43 eV (16%) from measured ones on average, and mostly too low.", "formation_energies": "They are VASP's, all raised by 0.02 eV, which is our DFT code's difference from it on single points at a charge of −2, each with its own elements. That is because VASP's PAW files here are lighter."}, "values": {"host_band_gap_in_HSE06_eV": 1.41, "stable_charges": [0, -2], "further_charges_may_be_stable": true, "transition_levels": [{"charges": "0/-2", "above_valence_band_eV": 0.36, "below_conduction_band_eV": 1.05}], "formation_energy_with_fermi_level_at_valence_band_top_eV": {"0": 0.97, "-1": 1.64, "-2": 1.69}, "formation_energy_with_fermi_level_in_mid_gap_eV": 0.28, "growth_for_these_energies": {"favours_the_defect": "most", "chemical_potentials_from_elements_at_0_K_eV": {"K": -2.57, "Sb": -0.71}, "in_equilibrium_with": ["solid SbSe₂ (structure by analogy)", "solid KSb₂Se₄ from the Materials Project"]}}, "bader_charges": {"method": "Bader's partition of r²SCAN+rVV10's density in our DFT code, on VASP's structures and spins, in units of e. They are usually much smaller than formal charges.", "by_the_cell's_charge": {"0": {"guest": 0.78, "atom_that_it_replaces": 1.01, "nearest_neighbours": [{"element": "Se", "count": 7, "mean_charge": -0.64, "in_the_perfect_crystal": -0.67}]}, "−2": {"guest": 0.78, "atom_that_it_replaces": 1.01, "nearest_neighbours": [{"element": "Se", "count": 7, "mean_charge": -0.76, "in_the_perfect_crystal": -0.67}]}}}, "second_code": {"method": "Our DFT code repeated the stable states in r²SCAN+rVV10 as single points on VASP's structures and spins, with its own PAW files and its own energies of the elements. It then searched each for a lower electronic state, with the spin free and the atoms held. The structures, the band edges, any change in a larger supercell and any hydrogen-like estimate are taken from the first calculation, so those aren't checked.", "levels_above_valence_band": {"(0/−2)": {"VASP_eV": 0.36, "dft_eV": 0.37, "difference_as_percent_of_the_gap": 0.8}}, "formation_energy_from_the_elements_in_mid_gap": {"VASP_eV": -1.6, "dft_eV": -1.58, "difference_as_percent": 1.0}, "search_by_charge": {"0": "It found no state more than 0.05 eV lower.", "−2": "It found no state more than 0.05 eV lower."}}}, "HSE06": {"method": {"name": "HSE06 supercell at one k-point, with the atoms relaxed from where r²SCAN+rVV10 left them after a search in PBEsol, and corrected for its size, with r²SCAN+rVV10's changes of energy in a larger supercell of 120 atoms at four k-points", "program": "Our DFT code, after the semilocal runs in VASP 6.6.1, with our own scripts for the search, the relaxations and the size correction", "known_error": "As it's run here, against 18 measured levels of s and p elements on a site (13 in Si or Ge), this method was 0.08 eV off on average, or 9% of the gap (36% at worst), and mostly too high, where guessing mid-gap is 32% off. That passed our mark. The tests of the method as it's run here weren't blind: the calculation, and our rules for which values count, were refined after results on those cases had been seen, though nothing was fitted to them."}, "values": {"host_band_gap_eV": 1.44, "stable_charges": [0, -2], "further_charges_may_be_stable": true, "transition_levels": [{"charges": "0/-2", "above_valence_band_eV": 0.45, "below_conduction_band_eV": 0.99}]}}, "DD-RSH-CAM": {"method": {"name": "DD-RSH-CAM supercell at one k-point, with the atoms relaxed from where r²SCAN+rVV10 left them after a search in PBEsol, and corrected for its size, with r²SCAN+rVV10's changes of energy in a larger supercell of 120 atoms at four k-points", "program": "Our DFT code, after the semilocal runs in VASP 6.6.1, with our own scripts for the search, the relaxations and the size correction", "known_error": "As it's run here, against 16 measured levels of s and p elements on a site (13 in Si or Ge), this method was 0.10 eV off on average, or 10% of the gap (42% at worst), and mostly too high, where guessing mid-gap is 31% off. That passed our mark. It gave no value for 2 more. The tests of the method as it's run here weren't blind: the calculation, and our rules for which values count, were refined after results on those cases had been seen, though nothing was fitted to them."}, "values": {"host_band_gap_eV": 1.37, "stable_charges": [0, -2], "further_charges_may_be_stable": true, "transition_levels": [{"charges": "0/-2", "above_valence_band_eV": 0.41, "below_conduction_band_eV": 0.97}]}}}, "agreement": "The functionals r²SCAN+rVV10, HSE06 and DD-RSH-CAM agree that this defect can turn negative (an acceptor level), and that it is stable at a charge of 0 and −2. A level counts here however deep it is, and needn't dope the crystal. Further charges may be stable in each. The one level that can be compared is (0/−2): r²SCAN+rVV10, HSE06 and DD-RSH-CAM put it 26%, 31% and 30% of the way up their gaps, and differ by 5% of the gap. These results aren't independent: the hybrids start from r²SCAN+rVV10's structures and spins, or from each other's, and try no other charge, and r²SCAN+rVV10 takes HSE06's band edges.", "formation_energy_from_the_elements_in_mid_gap": {"about": "The guest comes from its element at 0 K, and any atom that it replaces returns to its own, so no compound limits their chemical potentials. The Fermi level is in the middle of HSE06's gap, and each method has its own lowest charge there. The elements have r²SCAN's structures and magnetic orders in each method, but for weak moments and moves worth under 0.05 eV, and any change that r²SCAN found in a larger supercell is added in each. Unless it's noted otherwise, the r²SCAN and rev-vdW-DF2 values are VASP's, shifted by our DFT code's difference from it on single points in r²SCAN. The HSE06 value comes from the same code and supercells as its levels, with no dispersion forces. The rev-vdW-DF2 value comes from single points in VASP on r²SCAN's structures and spins, at each charge within 0.5 eV of the lowest in r²SCAN. HSE06's and rev-vdW-DF2's formation energies haven't been checked against measurements.", "r²SCAN+rVV10": {"program": "VASP, shifted towards our DFT code", "charge": -2, "energy_eV": -1.58}, "HSE06": {"program": "our DFT code", "charge": -2, "energy_eV": -1.29, "by_charge_with_fermi_level_at_valence_band_top_eV": {"0": -0.76, "−2": 0.15}}, "rev-vdW-DF2": {"program": "VASP, shifted towards our DFT code", "charge": -2, "energy_eV": -1.25}, "agreement": {"on_the_sign": "they agree", "spread_eV": 0.33, "spread_as_percent_of_the_mean_size": 24}}, "explaining_quantities": {"about": "These are for the first supercell, and the charges that came out stable, except those whose energy is only an estimate. Each functional relaxes from the last one's structure, and stops once it's predicted to gain under 8 meV more (16 in r²SCAN, after its first step), so distances may be a few hundredths of an Å off its own minimum, or still the last one's. One k-point can split bonds that should be equal, by as much as 6% for a soft centre in a narrow gap, and so a splitting of that size doesn't show a real distortion. A guest's move off its site may be false too. Orbitals are Kohn–Sham ones at the supercell's one k-point, which misses the band edges, and count from that functional's own valence-band top with no correction for the cell's charge, so they aren't transition levels. The nearest atoms needn't all be bonded.", "host_band_edges_on_r²SCAN+rVV10's_structure_with_the_mean_potentials_aligned": {"r²SCAN+rVV10": {"valence_band_top_eV": 0.0, "conduction_band_bottom_eV": 1.09}, "HSE06": {"valence_band_top_eV": -0.21, "conduction_band_bottom_eV": 1.21}}, "host_static_permittivity_in_r²SCAN_principal_values": [12.8, 101.4, 108.6], "r²SCAN+rVV10": {"moments_and_shares": "within VASP's atomic spheres", "nearest_atoms_of_the_replaced_atom_Å": {"Se": [2.67, 2.68, 2.69, 3.2, 3.22, 3.25]}, "by_charge": {"0": {"nearest_atoms_Å": {"Se": [3.06, 3.08, 3.11, 3.22, 3.25, 3.26, 3.27]}, "guest_off_its_site_Å": 0.66, "largest_move_of_a_host_atom_Å": 0.82, "the_cell's_moment_μB": 0, "highest_filled_orbital": {"eV": -0.13, "percent_on_the_guest": 0}, "lowest_empty_orbital": {"eV": 1.14, "percent_on_the_guest": 0}}, "-2": {"nearest_atoms_Å": {"Se": [3.1, 3.15, 3.19, 3.22, 3.23, 3.25, 3.45]}, "guest_off_its_site_Å": 0.45, "largest_move_of_a_host_atom_Å": 0.35, "the_cell's_moment_μB": 0, "highest_filled_orbital": {"eV": -0.01, "percent_on_the_guest": 0}, "lowest_empty_orbital": {"eV": 1.41, "percent_on_the_guest": 0}}}}, "HSE06": {"moments_and_shares": "Hirshfeld's and Voronoi's, in our DFT code", "nearest_atoms_of_the_replaced_atom_Å": {"Se": [2.64, 2.66, 2.67, 3.21, 3.25, 3.26]}, "by_charge": {"0": {"nearest_atoms_Å": {"Se": [3.08, 3.09, 3.13, 3.23, 3.26, 3.28, 3.28]}, "guest_off_its_site_Å": 0.7, "largest_move_of_a_host_atom_Å": 0.87, "the_cell's_moment_μB": 0, "highest_filled_orbital": {"eV": -0.13, "percent_on_the_guest": 0}, "lowest_empty_orbital": {"eV": 1.64, "percent_on_the_guest": 0}}, "-2": {"nearest_atoms_Å": {"Se": [3.12, 3.16, 3.21, 3.23, 3.23, 3.25, 3.46]}, "guest_off_its_site_Å": 0.49, "largest_move_of_a_host_atom_Å": 0.37, "the_cell's_moment_μB": 0, "highest_filled_orbital": {"eV": 0.0, "percent_on_the_guest": 0}, "lowest_empty_orbital": {"eV": 1.79, "percent_on_the_guest": 0}}}}, "DD-RSH-CAM": {"moments_and_shares": "Hirshfeld's and Voronoi's, in our DFT code", "nearest_atoms_of_the_replaced_atom_Å": {"Se": [2.66, 2.67, 2.68, 3.21, 3.25, 3.25]}, "by_charge": {"0": {"nearest_atoms_Å": {"Se": [3.08, 3.09, 3.12, 3.23, 3.26, 3.27, 3.27]}, "guest_off_its_site_Å": 0.69, "largest_move_of_a_host_atom_Å": 0.86, "the_cell's_moment_μB": 0, "highest_filled_orbital": {"eV": -0.14, "percent_on_the_guest": 0}, "lowest_empty_orbital": {"eV": 1.54, "percent_on_the_guest": 0}}, "-2": {"nearest_atoms_Å": {"Se": [3.12, 3.16, 3.2, 3.23, 3.23, 3.25, 3.48]}, "guest_off_its_site_Å": 0.47, "largest_move_of_a_host_atom_Å": 0.37, "the_cell's_moment_μB": 0, "highest_filled_orbital": {"eV": -0.01, "percent_on_the_guest": 0}, "lowest_empty_orbital": {"eV": 1.71, "percent_on_the_guest": 0}}}}}, "structure": {"host": {"relaxed_in": "r²SCAN+rVV10", "relaxed_by": "our DFT code", "cell": {"a": 12.011, "b": 3.989, "c": 11.609}, "sites": [["Sb", "4c", 0.0304, 0.25, 0.171], ["Sb", "4c", 0.3552, 0.25, 0.9615], ["Se", "4c", 0.0531, 0.25, 0.6286], ["Se", "4c", 0.2104, 0.25, 0.3061], ["Se", "4c", 0.3721, 0.25, 0.5542]], "starting_structure": "a measured one from the Crystallography Open Database"}, "defect_in_r²SCAN+rVV10": {"supercell_vectors_Å": [[0.0, 0.0, -11.609], [0.0, -11.966, 0.0], [-12.011, 0.0, 0.0]], "the_16_nearest_atoms_from_the_guest_by_charge_Å": {"0": [["Se", -0.5, -1.79, 2.43], ["Se", -1.33, 0.21, -2.77], ["Se", 2.14, 2.08, -0.89], ["Se", 2.91, 0.88, 1.06], ["Se", 1.89, -2.1, -1.6], ["Se", -3.25, 0.26, 0.18], ["Se", -0.36, 2.23, 2.36], ["Sb", 0.65, -3.84, -0.19], ["Sb", 0.66, 4.15, 0.14], ["Sb", -0.01, -1.78, -3.91], ["Sb", 1.85, -1.92, 3.47], ["Sb", 2.07, 2.28, 3.31], ["Sb", -1.52, 0.2, 4.29], ["Sb", -0.09, 2.16, -4.14], ["Sb", -4.02, -1.74, -1.64], ["Se", -1.27, -3.8, -2.62]], "-2": [["Se", -1.53, 0.04, -2.7], ["Se", 2.67, 0.03, 1.65], ["Se", -0.53, -1.97, 2.45], ["Se", 1.74, 2.22, -1.55], ["Se", -0.52, 2.03, 2.45], ["Se", 1.74, -2.24, -1.58], ["Se", -3.44, 0.04, 0.27], ["Sb", 0.51, -3.96, -0.12], ["Sb", 0.51, 3.96, -0.11], ["Sb", 1.92, -1.91, 3.36], ["Sb", 1.92, 1.93, 3.37], ["Sb", -0.23, -1.97, -3.91], ["Sb", -0.24, 2.06, -3.89], ["Sb", -1.6, 0.05, 4.31], ["Sb", -4.17, -1.97, -1.53], ["Sb", -4.17, 2.05, -1.53]]}}}, "notes": {"on all the methods": ["Charges from 0 to −2 were calculated, in a supercell of 60 atoms whose images lie 11.6 Å apart. There, at one mean-value k-point, away from Γ, VASP relaxed 56 defect structures with PBEsol, and then, with r²SCAN+rVV10, the best at each charge that the defect held. A relaxation stops, often at its first step in the second functional, once it is predicted to gain under 4 meV more in the first or 8 meV in the second (16 after its first step), and that gain is counted. One that runs out of steps may have up to 50 meV left. The size correction (after Kumagai and Oba) uses a static permittivity of 13 to 109 by axis. Of the structures in PBEsol, 20 began from random distortions on the reported site, at charges of 0, −1 and −2, and three of these came to no usable end. Where PBEsol left other forms near the best there, the lowest few were relaxed in r²SCAN+rVV10 too. That stage found no clearly lower state that is counted. Each of two sites of Sb had its own search through the charges. The numbers here are for the site Sb1, on which the defect costs least in r²SCAN+rVV10, to within 0.05 eV, at a charge of 0.", "No run was made at a positive charge, since the search stops where PBEsol shows no level of the defect's own for more holes, so such a state isn't ruled out.", "The levels on the other site are only for information, and are from r²SCAN+rVV10's energies in the first supercell, counted from HSE06's valence-band top. On Sb2 it costs 0.24 eV more in mid-gap, and has (0/−2) at 0.32 eV.", "This K has no valence electron left to give once the defect's charge is −2, so at 0 the further holes are on the host's atoms.", "Only the nearest neighbours are listed, so longer bonds may be left out.", "An element's sites are numbered in the order in which the structure lists them.", "Every value leaves out spin–orbit coupling, which in r²SCAN+rVV10 narrows the host's gap by 0.09 eV (8%).", "The host was relaxed with its symmetry kept. On a coarser k-mesh that both codes took, VASP's gap with the supercell's PAW files differs from our DFT code's in HSE06 by −0.030 eV (−2.1%), and in DD-RSH-CAM by −0.054 eV (−4.0%). The conduction-band bottom is set by our DFT code's gap, so depths below it from VASP's cells would change by as much against VASP's own.", "DD-RSH-CAM's share of exact exchange comes from the electronic permittivity in r²SCAN, and wasn't made self-consistent. Fitted to the screening in the random-phase approximation on r²SCAN's bands, its inverse range is 1.19 Å⁻¹.", "The search can still miss a lower structure. In 91 settled defects of a random sample, twelve further random starting structures at each charge that they held lowered the least energy at some Fermi level by over 0.1 eV in 11, in r²SCAN's first supercell. The median of those falls was 0.4 eV (17% of the gap), and the largest 1.9 eV. Counting unstable charges too, 27 of 424 states fell by over 0.1 eV. This record's values include no such further random structures.", "To scale any error here, 0.1 eV is 7.1% of this crystal's gap in HSE06. The tests and other runs of ours that the methods' notes cite mostly used earlier builds of the programs."], "on r²SCAN+rVV10": ["Aligned by the mean electrostatic potential, HSE06's valence-band top lies 0.21 eV below r²SCAN+rVV10's, and its conduction-band bottom 0.12 eV above r²SCAN+rVV10's, whose gap is 1.09 eV with the supercell's settings. Unless it is said below, a deep level stays put while those edges move, so its depth changes by that edge's shift.", "With r²SCAN+rVV10, VASP also relaxed the states that are stable or nearly so in a larger supercell, of 120 atoms whose images lie 16.7 Å apart, and corrected them likewise. That changed their energies by −0.04 eV at 0, 0.00 eV at −1 and +0.06 eV at −2. In that cell they and the perfect crystal were last relaxed with four k-points in place of one, which by itself changed their energies by up to 0.01 eV, except that a state with a trapped or a widely spread carrier kept one, and takes that change from a state without it. The results include those changes, while the structures and the relaxation that follows a capture are the first cell's. Any other charge takes the change of the nearest one that was repeated. Counting from the valence-band top, the first cell alone gave (0/−2) at 0.31 eV.", "The level (0/−2) takes more than one electron at once (negative U), and there the charge −1 lies 0.31 eV higher.", "At a charge of −2, it has 7 Se at 3.10 to 3.45 Å, where Sb had 6 Se at 2.67 to 3.23 Å, and lies 0.5 Å off the site. At a charge of 0, it has 7 Se at 3.06 to 3.27 Å, where Sb had 6 Se at 2.67 to 3.23 Å, and lies 0.7 Å off the site, and one Se atom has moved 0.8 Å off its site, and two Se have formed a bond of 2.41 Å.", "The following capture's numbers are only for information, and aren't settled, since a carrier has a wide orbital, which so small a cell confines. At a charge of 0 the defect can capture an electron from the conduction-band bottom, which frees 0.75 eV. The atoms then move, by 14.2 amu^½ Å in mass-weighted distance. Any error in HSE06's gap passes into these energies. This capture is at the level (0/−1), 0.67 eV above the valence-band top and 0.75 eV below the conduction-band bottom. That isn't among the levels above, since the state at a charge of −1 misses being stable by 0.31 eV where it comes nearest. In that state, with one unpaired electron and 52% of the atoms' spin on eight Se, it has 7 Se at 3.09 to 3.41 Å, where Sb had 6 Se at 2.67 to 3.23 Å, and lies 0.5 Å off the site.", "With the Fermi level less than 0.56 eV below the conduction-band bottom its energy is below zero, so it would form until it had pushed the Fermi level back.", "The chemical potentials rest on energies at 0 K in r²SCAN+rVV10, by our DFT code, of the elements, the host and any competing phases, each relaxed within its symmetry and searched for lower magnetic states in small cells. Those phases were picked from lists of known and predicted crystals by earlier calculations and learned potentials' estimates, so one may have been missed. Unmeasured cells that seem to be only the host with a little of the guest weren't counted.", "The potentials depend on a compound of which our lists have no measured structure. If it isn't really so stable, the defect would usually cost less."], "on HSE06": ["Our DFT code then relaxed the perfect cell and three of the defect's structures in HSE06, on the same lattice but without dispersion forces. The perfect cell's atoms moved by up to 0.03 Å, which gained 0.14 eV, and the defect's structures were given the same moves beforehand. The valence-band top and the gap of 1.44 eV are HSE06's by our DFT code for the crystal's own cell, whose atoms were relaxed likewise, but on a k-mesh and with its symmetry kept. That widened the gap by 0.03 eV.", "At each structure's end our DFT code searched for a lower electronic state, with the net spin free. The atoms were held in that search, so it can miss a state that is lower only once they have moved. For the states that count it found none more than 0.03 eV lower.", "With r²SCAN+rVV10, VASP also relaxed the states that are stable or nearly so in a larger supercell, of 120 atoms whose images lie 16.7 Å apart, and corrected them likewise. That changed their energies by −0.04 eV at 0, 0.00 eV at −1 and +0.06 eV at −2. In that cell they and the perfect crystal were last relaxed with four k-points in place of one, which by itself changed their energies by up to 0.01 eV, except that a state with a trapped or a widely spread carrier kept one, and takes that change from a state without it. HSE06 wasn't run in that cell, and its energies at those charges are given the same changes. Any other charge takes the change of the nearest one that was repeated.", "As the Fermi level rises through the gap, the defect's charge goes from 0 to −2. (0/−2) lies 0.45 eV above the valence-band top and 0.99 eV below the conduction-band bottom. It takes more than one electron at once (negative U), and there the charge −1 lies 0.29 eV higher. No positive state was found to be stable in the gap.", "Counting from the valence-band top, the study from r²SCAN+rVV10's energies, in HSE06's gap of 1.41 eV on r²SCAN's structure, has (0/−2) at 0.36 eV.", "At a charge of −2, it has 7 Se at 3.12 to 3.46 Å, where Sb had 6 Se at 2.64 to 3.27 Å, and lies 0.5 Å off the site. At a charge of 0, it has 7 Se at 3.08 to 3.28 Å, where Sb had 6 Se at 2.64 to 3.27 Å, and lies 0.7 Å off the site, and one Se atom has moved 0.9 Å off its site, and two Se have formed a bond of 2.39 Å.", "The defect's own relaxation in HSE06 gained 0.04 eV at 0, 0.03 eV at −1 and 0.02 eV at −2.", "The following capture's numbers are only for information, and aren't settled, since one of its two states isn't counted as stable. At a charge of −1 the defect can capture a hole from the valence-band top, which frees 0.74 eV. The atoms then move, by 14.5 amu^½ Å in mass-weighted distance, and give 0.77 eV to phonons, which is more than that, so it gives off no light. Of that relaxation, 0.06 eV is the correction for the cell's size, mostly for the ions' polarisation beyond it. The motion and its forces are only those within the cell. By the forces that set off that motion, the phonons' mean energy is 3 meV, and so the Huang–Rhys factor is 262. The two states' parabolas cross 0.00 eV up, which is the classical barrier to capture without light. Any error in HSE06's gap passes into these energies. This capture is at the level (0/−1), 0.74 eV above the valence-band top and 0.70 eV below the conduction-band bottom. That isn't among the levels above, since the state at a charge of −1 misses being stable by 0.29 eV where it comes nearest. In that state, with one unpaired electron and 57% of the atoms' spin on eight Se, it has 7 Se at 3.11 to 3.41 Å, where Sb had 6 Se at 2.64 to 3.27 Å, and lies 0.5 Å off the site."], "on DD-RSH-CAM": ["Our DFT code then relaxed the perfect cell and three of the defect's structures in DD-RSH-CAM, on the same lattice but without dispersion forces. The perfect cell's atoms moved by up to 0.03 Å, which gained 0.07 eV, and the defect's structures were given the same moves beforehand. The valence-band top and the gap of 1.37 eV are DD-RSH-CAM's by our DFT code for the crystal's own cell, whose atoms were relaxed likewise, but on a k-mesh and with its symmetry kept. That widened the gap by 0.02 eV. DD-RSH-CAM's share of exact exchange falls from 100% at short range to 7% at long range, which is the inverse of the crystal's electronic permittivity, and is half way between at 0.4 Å.", "At each structure's end our DFT code searched for a lower electronic state, with the net spin free. The atoms were held in that search, so it can miss a state that is lower only once they have moved. For the states that count it found none more than 0.03 eV lower.", "With r²SCAN+rVV10, VASP also relaxed the states that are stable or nearly so in a larger supercell, of 120 atoms whose images lie 16.7 Å apart, and corrected them likewise. That changed their energies by −0.04 eV at 0, 0.00 eV at −1 and +0.06 eV at −2. In that cell they and the perfect crystal were last relaxed with four k-points in place of one, which by itself changed their energies by up to 0.01 eV, except that a state with a trapped or a widely spread carrier kept one, and takes that change from a state without it. DD-RSH-CAM wasn't run in that cell, and its energies at those charges are given the same changes. Any other charge takes the change of the nearest one that was repeated.", "As the Fermi level rises through the gap, the defect's charge goes from 0 to −2. (0/−2) lies 0.41 eV above the valence-band top and 0.97 eV below the conduction-band bottom. It takes more than one electron at once (negative U), and there the charge −1 lies 0.23 eV higher. No positive state was found to be stable in the gap.", "Counting from the valence-band top, the study from r²SCAN+rVV10's energies, in HSE06's gap of 1.4 eV, has (0/−2) at 0.36 eV. That puts (0/−2) 1.05 eV below HSE06's conduction-band bottom.", "At a charge of −2, it has 7 Se at 3.12 to 3.48 Å, where Sb had 6 Se at 2.65 to 3.26 Å, and lies 0.5 Å off the site. At a charge of 0, it has 7 Se at 3.08 to 3.27 Å, where Sb had 6 Se at 2.65 to 3.26 Å, and lies 0.7 Å off the site, and one Se atom has moved 0.9 Å off its site, and two Se have formed a bond of 2.39 Å.", "The defect's own relaxation in DD-RSH-CAM gained 0.03 eV at 0, 0.02 eV at −1 and 0.01 eV at −2.", "The following capture's numbers are only for information, and aren't settled, since one of its two states isn't counted as stable. At a charge of 0 the defect can capture an electron from the conduction-band bottom, which frees 0.73 eV. The atoms then move, by 14.4 amu^½ Å in mass-weighted distance, and give 0.91 eV to phonons, which is more than that, so it gives off no light. Of that relaxation, 0.08 eV is the correction for the cell's size, mostly for the ions' polarisation beyond it. The motion and its forces are only those within the cell. By the forces that set off that motion, the phonons' mean energy is 9 meV, and so the Huang–Rhys factor is 105. The two states' parabolas cross 0.01 eV up, which is the classical barrier to capture without light. Any error in DD-RSH-CAM's gap passes into these energies. This capture is at the level (0/−1), 0.64 eV above the valence-band top and 0.73 eV below the conduction-band bottom. That isn't among the levels above, since the state at a charge of −1 misses being stable by 0.23 eV where it comes nearest. In that state, with one unpaired electron and 51% of the atoms' spin on seven Se, it has 7 Se at 3.11 to 3.41 Å, where Sb had 6 Se at 2.65 to 3.26 Å, and lies 0.5 Å off the site."]}, "run_times": ["HSE06 single point, with a search for lower states, in our DFT code, 2 runs (60 atoms): 223 to 308 s each on 8 vCPUs (AMD EPYC, Intel Xeon).", "HSE06 relaxation, with a search for lower states, in our DFT code, 4 runs (60 atoms): 258 to 3,494 s each on 8 vCPUs (AMD EPYC, Intel Xeon).", "HSE06 band edges of the host in our DFT code (20 atoms): 21 s on 16 vCPUs (AMD EPYC).", "HSE06 relaxation of the host's own cell in our DFT code (20 atoms): 90 s on 8 vCPUs (AMD EPYC).", "HSE06 band edges of the host in our DFT code (20 atoms): 42 s on 8 vCPUs (Intel Xeon).", "DD-RSH-CAM single point, with a search for lower states, in our DFT code, 2 runs (60 atoms): 271 to 983 s each on 8 vCPUs (AMD EPYC, Intel Xeon).", "DD-RSH-CAM relaxation, with a search for lower states, in our DFT code, 4 runs (60 atoms): 269 to 1,746 s each on 8 vCPUs (AMD EPYC, Intel Xeon).", "DD-RSH-CAM band edges of the host in our DFT code (20 atoms): 33 s on 16 vCPUs (AMD EPYC).", "DD-RSH-CAM relaxation of the host's own cell in our DFT code (20 atoms): 147 s on 8 vCPUs (AMD EPYC).", "DD-RSH-CAM band edges of the host in our DFT code (20 atoms): 92 s on 8 vCPUs (AMD EPYC).", "HSE06 single point of a reference in our DFT code, 2 runs (1 to 2 atoms): 9 to 18 s each on 8 vCPUs (AMD EPYC).", "r²SCAN+rVV10 single point, with a search for lower states, in our DFT code, 3 runs (60 atoms): 94 to 179 s each on 8 vCPUs (Intel Xeon).", "r²SCAN+rVV10 single point of a reference in our DFT code, 2 runs (1 to 2 atoms): 5 to 10 s each on 8 vCPUs (AMD EPYC)."]}